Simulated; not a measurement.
{"formula": "V2MoO8", "space_group": "Cmm2", "property": "dielectric response", "method": {"name": "r²SCAN perturbation theory for the field, and r²SCAN+rVV10 finite displacements for the vibrations, at 0 K", "program": "dft"}, "notes": ["In our tests on crystals that have gaps under 1.5 eV and no Pb or Bi, the electronic permittivity was up to 40% off.", "The indices and the reflectance, at normal incidence, hold well below the gap and above the vibrations, and the polarisability is by Clausius and Mossotti's relation. A single permittivity is a mean over directions, and the single index and the reflectance follow from the mean electronic permittivity. The principal indices are listed lowest first, and the birefringence is their spread.", "Tensors have x along a and y in the plane of a and b, and a Born tensor is that of the atom at its site's listed position, with a row for each direction of the field. An element's sites are numbered in the structure's order.", "The listed frequencies are harmonic, at Γ and transverse, with each degenerate set given once, and a negative one is imaginary. Stability away from Γ wasn't calculated.", "The remaining notes are on the crystal's structure and ground state.", "A real form can lie above another if it is made at high pressure or temperature. DFT can also misrank two forms, as r²SCAN puts rutile above anatase, and hcp Co above bcc.", "The gap in r²SCAN+rVV10 is typically 20 to 30% too narrow, by our tests."], "structure": {"cell": {"a": 3.64, "b": 19.148, "c": 4.061}, "sites": [["V", "4e", 0, 0.1878, 0], ["Mo", "2a", 0, 0, 0.0236], ["O", "2a", 0, 0, 0.6059], ["O", "2b", 0, 0.5, 0.1215], ["O", "4e", 0, 0.0978, 0.0991], ["O", "4e", 0, 0.1869, 0.6099], ["O", "4e", 0, 0.291, 0.0839]], "relaxed_in": "r²SCAN+rVV10", "starting_structure": "a calculated one from the Materials Project"}, "values": {"static_permittivity": null, "electronic_permittivity": 5.85, "ionic_permittivity": null, "refractive_index": 2.42, "principal_refractive_indices": [1.972, 2.577, 2.649], "birefringence": 0.677, "reflectance_below_the_gap": 0.172, "electronic_polarisability_Å3_per_formula_unit": 20.9, "static_permittivity_tensor": null, "electronic_permittivity_tensor": [[6.64, 0, 0], [0, 7.02, 0], [0, 0, 3.89]], "born_charges_e": [{"site": "V", "mean": 5.96, "tensor": [[6.61, 0, 0], [0, 7.57, -0.69], [0, -0.19, 3.71]]}, {"site": "Mo", "mean": 9.29, "tensor": [[11.71, 0, 0], [0, 10.81, 0], [0, 0, 5.36]]}, {"site": "O1", "mean": -1.77, "tensor": [[-0.86, 0, 0], [0, -0.92, 0], [0, 0, -3.52]]}, {"site": "O2", "mean": -3.82, "tensor": [[-8.81, 0, 0], [0, -1.74, 0], [0, 0, -0.91]]}, {"site": "O3", "mean": -3.46, "tensor": [[-1.44, 0, 0], [0, -8.06, 0.2], [0, 0.08, -0.88]]}, {"site": "O4", "mean": -1.34, "tensor": [[-0.76, 0, 0], [0, -0.74, 0.2], [0, -0.04, -2.53]]}, {"site": "O5", "mean": -3.01, "tensor": [[-5.43, 0, 0], [0, -2.84, -0.09], [0, -0.1, -0.76]]}], "infrared_active_frequencies_cm-1": [-139, 91, 115, 130, 138, 212, 213, 268, 269, 277, 325, 331, 345, 374, 384, 417, 418, 429, 494, 531, 569, 713, 910, 960, 978, 991], "permittivity_that_each_adds": null, "other_optical_frequencies_cm-1": [149, 272, 298, 655], "highest_polar_longitudinal_frequency_cm-1": 1070}, "ground_state": {"method": "r²SCAN+rVV10", "program": "dft", "energy_above_hull_meV_per_atom": 44, "magnetic_order": "none"}, "notes_on_the_results": {"notes": ["The static permittivity is too unsure to count as a result. A vibration at Γ is imaginary, at 139i cm⁻¹, so in r²SCAN+rVV10 the crystal would distort, unless zero-point motion or heat holds it. The ions' response holds only at a minimum. Moving the atoms along the vibration at 139i cm⁻¹ would lower the space group to Cm. From the electrons and the real vibrations alone, the static permittivity would be 59.2 along a, 130 along b and 5.66 along c, with a mean of 64.9.", "The lowest optical vibration's kinetic energy is 57% Mo and 39% O, and the highest one's 80% O and 20% V.", "By site, the lowest vibration's kinetic energy is 57% Mo and 31% O3.", "The remaining notes are on the crystal's structure and ground state.", "Another structure of this formula, one from the Materials Project in space group Cm, lies 17 meV per atom below the crystal."], "on_the_method": {"known_error": "In our tests against measurements, in r²SCAN, electronic permittivities over 5, in transition metals' compounds, were typically 16% too high (12 crystals)."}}, "run_times": {"this_property": ["r²SCAN+rVV10 finite-difference Γ-point phonons with their ground state (11 atoms, 100 k-points): 6.2 min on 16 vCPUs (AMD EPYC).", "r²SCAN DFPT permittivity and Born charges with their ground state (11 atoms, 100 k-points, 120-point k-mesh for the field's response in a reduced basis): 1.8 min on 16 vCPUs (Intel Xeon).", "Together these used 2.1 vCPU-hours."]}}